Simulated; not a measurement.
{"formula": "Sc5GaSb2", "space_group": "I4/mcm", "property": "Mössbauer parameters", "of": {"nucleus": "121Sb"}, "method": {"name": "r²SCAN", "program": "dft", "known_error": "In our tests its isomer shifts missed 16 measured ones by 0.5 mm/s on average, and its quadrupole couplings missed 83 measured ones of various elements, three of them Sb's, by 10% in the median."}, "notes": ["The parameters are for atoms at rest. Velocities are for the γ ray of 37.13 keV. The coupling is eQVzz, for the ground level's tabulated quadrupole moment Q of −543 mb (Stone, IAEA, INDC(NDS)-0833, 2021).", "The hyperfine field rests on the calculated magnetic order, leaves out its orbital and dipolar parts, and isn't given as a value. At Sb in Pd₂MnSb it was 15% too large (Phys. Rev. C 13, OSTI 7362589).", "The isomer shift is against InSb, from the density at the nucleus by a straight line that is fitted to the measured shifts of 16 sites. In our tests that line put InSb itself at +0.47 mm/s, and not at zero. How well it ranks similar crystals hasn't been tested.", "Spin–orbit coupling is left out, which can move the gradients at and beside Sb. In our tests it moved some heavy elements' by next to nothing, and Bi's in Bi₂Se₃ by over half.", "The gradients are those of the magnetic state, whose order, uneven filling of the orbitals or slight distortion can give a site a gradient or an asymmetry that the structure's symmetry forbids.", "Where the asymmetry is near 1, the signs and Vzz's axis say little.", "The remaining notes are on the crystal's structure and ground state.", "r²SCAN can give a metal moments that are too large, or that the real one lacks, and can choose the wrong order."], "values": {"sites": {"Sb": {"isomer_shift_mm_per_s": 1.83, "quadrupole_coupling_mm_per_s": 5.15, "Vzz_1e21_V_per_m2": 11.7, "asymmetry": 0.99, "contact_hyperfine_field_T": null}}}, "structure": {"cell": {"a": 11.131, "c": 5.687}, "sites": [["Sc", "4b", 0, 0.5, 0.25], ["Sc", "16k", 0.0767, 0.2118, 0], ["Ga", "4a", 0, 0, 0.25], ["Sb", "8h", 0.1615, 0.6615, 0]], "relaxed_in": "r²SCAN", "starting_structure": "a guess, made by putting other elements into another crystal's structure, and relaxing or resizing it with learned potentials"}, "ground_state": {"method": "r²SCAN", "program": "dft", "energy_above_hull_meV_per_atom": 0, "magnetic_order": "ferromagnetic"}, "notes_on_the_results": {"notes": ["At Sb the asymmetry is so near 1 that the quadrupole coupling and Vzz have no sign.", "At Sb the calculation gives a contact hyperfine field of −9.1 T, counted as positive along the crystal's net spin moment.", "By Löwdin's projections, Sb's valence shell holds 1.55 s and 4.06 p electrons, of which the p orbital along the axis of Vzz holds 1.39 electrons, and the two across it 1.34 each on average. These counts move charge from anions to cations, so they compare only between sites with like neighbours, and to about 0.03 electron. In our tests an imbalance of under 0.2 electron followed the gradient poorly. In a few test crystals an s electron was worth about −19 mm/s of shift, and a p electron +1."]}, "run_times": {"this_property": ["r²SCAN single point with electric field gradients, 2 runs (16 atoms, spin-polarised): 51 s (320 k-points) and 66 s (648 k-points) on 16 vCPUs (AMD EPYC).", "r²SCAN single point (16 atoms, 320 k-points, spin-polarised): 59 s on 16 vCPUs (AMD EPYC).", "Together these used 47 vCPU-minutes."]}}